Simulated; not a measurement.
{"formula": "Sr2AlSbSe5", "space_group": "Cmc2_1", "property": "effective masses", "method": {"name": "r²SCAN+rVV10 without spin–orbit coupling or phonons, as the bare bands' conductivity masses, averaged over each edge's carriers at 300 K", "program": "The DFT code and BoltzTraP2 26.3.1", "known_error": "In our tests against HSE06 with spin–orbit coupling, r²SCAN's mean masses were 8% off for the electrons of 12 semiconductors and 13% off for the holes of nine, which were mostly too light."}, "notes": ["A carrier's mass is the harmonic mean over directions.", "The distance to the next band is the least at one k-point, among the states within 0.1 eV of the edge.", "Spin–orbit coupling on its heavy atoms can change the masses markedly.", "Coordinates of k are in the reciprocal axes of the conventional cell.", "The remaining notes are on the crystal's structure and ground state.", "The gap in r²SCAN+rVV10 is typically 20 to 30% too narrow, by our tests."], "structure": {"cell": {"a": 4.091, "b": 18.236, "c": 12.946}, "sites": [["Sr", "4a", 0, 0.1135, 0], ["Sr", "4a", 0, 0.1255, 0.3542], ["Al", "4a", 0, 0.4475, 0.2639], ["Sb", "4a", 0, 0.2042, 0.6499], ["Se", "4a", 0, 0.0246, 0.6668], ["Se", "4a", 0, 0.2866, 0.0016], ["Se", "4a", 0, 0.3202, 0.3137], ["Se", "4a", 0, 0.3472, 0.6753], ["Se", "4a", 0, 0.4928, 0.9242]], "relaxed_in": "r²SCAN+rVV10", "starting_structure": "a calculated one from the Alexandria database"}, "values": {"electron_mass_mₑ": 0.54, "electron_masses_by_direction_mₑ": {"along a": 0.2, "along b": 3.9, "along c": 5.1}, "electron_density_of_states_mass_mₑ": 2.1, "effective_density_of_conduction_states_at_300_K_per_cm3": 7.5e+19, "conduction_bottom_at": "near k = (0, 1, 0.33)", "distance_to_the_next_conduction_band_eV": 0.0, "hole_mass_mₑ": 0.67, "hole_masses_by_direction_mₑ": {"along a": 0.4, "along c": 0.69, "along b": 1.8}, "hole_density_of_states_mass_mₑ": 1.2, "effective_density_of_valence_states_at_300_K_per_cm3": 3.1e+19, "valence_top_at": "near k = (0.2, 1, 0)", "distance_to_the_next_valence_band_eV": 0.17}, "ground_state": {"method": "r²SCAN+rVV10", "program": "dft", "energy_above_hull_meV_per_atom": 12, "magnetic_order": "none"}, "run_times": {"this_property": ["r²SCAN+rVV10 single point with band energies, 6 runs (18 atoms, 20 k-points): from 16 s (bands at 28 k-points) to 2.0 min (bands at 320 k-points) on 16 vCPUs (AMD EPYC), summing to 7.8 min.", "r²SCAN+rVV10 single point with band energies (18 atoms, 20 k-points, bands at 2 k-points): 23 s on 4 vCPUs (AMD EPYC).", "BoltzTraP2, band interpolation and Boltzmann transport (18 atoms, 5 bands, 629 irreducible k-points): 18 s on 4 vCPUs (AMD EPYC).", "Together these used 2.1 vCPU-hours."]}}